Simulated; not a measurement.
{"formula": "La4OsPtBr2", "space_group": "P2/m", "property": "electric field gradients and quadrupole couplings", "method": {"name": "r²SCAN+rVV10", "program": "dft", "known_error": "These runs use's own PAW data, which differ from the ground state's."}, "notes": ["The gradients are for atoms at rest. Vzz is the tensor's principal value of largest size. A coupling is the size of eQVzz/h, for the isotope's tabulated quadrupole moment Q (Stone, IAEA, INDC(NDS)-0833, 2021). A site's number counts its element's sites in the structure's order.", "Spin–orbit coupling is left out, which can move the gradients at and beside Os and Pt. In our tests it moved some heavy elements' by next to nothing, and Bi's in Bi₂Se₃ by over half.", "We haven't compared a gradient at Os with measurement, so the known error doesn't cover it."], "values": {"sites": {"La1": {"Vzz_1e21_V_per_m2": -2.18, "asymmetry": 0.44, "isotope": "139La", "quadrupole_coupling_size_MHz": 10.9, "highest_NQR_line_MHz": 2.28}, "La2": {"Vzz_1e21_V_per_m2": -1.62, "asymmetry": 0.36, "isotope": "139La", "quadrupole_coupling_size_MHz": 8.06, "highest_NQR_line_MHz": 1.7}, "Os": {"Vzz_1e21_V_per_m2": -16.2, "asymmetry": 0.51, "Vzz_axis": "at 71° to its shortest bond (to La)", "isotope": "189Os", "quadrupole_coupling_size_MHz": 336, "highest_NQR_line_MHz": 175}, "Pt": {"Vzz_1e21_V_per_m2": null}, "Br1": {"Vzz_1e21_V_per_m2": 2.69, "asymmetry": 0.79, "isotope": "79Br", "quadrupole_coupling_size_MHz": 20.0, "highest_NQR_line_MHz": 11.0}, "Br2": {"Vzz_1e21_V_per_m2": -1.18, "asymmetry": 0.56, "isotope": "79Br", "quadrupole_coupling_size_MHz": 8.82, "highest_NQR_line_MHz": 4.63}}}, "structure": {"cell": {"a": 7.255, "b": 4.197, "c": 8.16, "beta": 107.24}, "sites": [["La", "2m", 0.2555, 0, 0.8015], ["La", "2n", 0.2239, 0.5, 0.2005], ["Os", "1a", 0, 0, 0], ["Pt", "1e", 0.5, 0.5, 0], ["Br", "1f", 0, 0.5, 0.5], ["Br", "1g", 0.5, 0, 0.5]], "relaxed_in": "r²SCAN+rVV10", "starting_structure": "a calculated one from the Alexandria database"}, "ground_state": {"method": "r²SCAN+rVV10", "program": "dft", "energy_above_hull_meV_per_atom": 0, "magnetic_order": "none"}, "notes_on_the_results": {"notes": ["In 10²¹ V/m², Vzz comes out as −17.0 (asymmetry 0.00) at Pt. That isn't given as a value, since it's what is left of large parts that cancel, on which our codes have disagreed.", "By Löwdin's projections in the DFT code, Os's d orbitals hold 7.26 electrons, and dxy + dx²−y² − (dxz + dyz)/2 − dz² is −0.03, with z along the axis of Vzz. These counts move charge from anions to cations, so they compare only between sites with like neighbours, and to about 0.03 electron. A positive imbalance makes Vzz more positive, but uneven p orbitals, which aren't counted, often outweigh it.", "At La1, La2, Br1 and Br2, a coarser mesh of k-points may change the gradient by up to a quarter, or by 0.04 × 10²¹ V/m² where it is small."]}, "run_times": {"this_property": ["r²SCAN+rVV10 single point with electric field gradients (8 atoms, 1,680 k-points): 38 s on 16 vCPUs (Intel Xeon).", "r²SCAN+rVV10 single point with electric field gradients on a coarser k-mesh as a check (8 atoms, 792 k-points): 2.3 min on 4 vCPUs (Intel Xeon).", "r²SCAN+rVV10 single point (8 atoms, 384 k-points): 24 s on 16 vCPUs (Intel Xeon).", "Together these used 26 vCPU-minutes."]}}